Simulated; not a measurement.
{"formula": "Pd6AuIn", "space_group": "P-6m2", "property": "orbital make-up of the electronic states", "method": {"name": "r²SCAN, with Löwdin's projections of the states", "program": "our DFT code", "known_error": "In our tests on 61 crystals, our DFT code and VASP agreed within 0.05 eV on a centre and 1 point on a share nine times in ten, but another choice of orbitals often changes a share by 10 to 60% of itself, and typically moves a centre by 0.1 eV, or by 0.3 for an early metal's d and 0.7 for a metal's p."}, "notes": ["Our DFT code projects the states on free atoms' orbitals, made orthogonal by Löwdin's method, and our own script averages over energy, so counts and shares are approximate.", "A shell's centre is the mean energy of the middle 80% of its filled states, over all its element's atoms, and its marks are the means around their 10% and 90% points. Its count includes its share of the bonds, so a formally empty shell has one too.", "Energies are from the Fermi level, and states are counted down to −12 eV, or −17 for In 5s and In 5p. A shell may have gaps between its marks, so its centre is a mean and needn't be a level. Weight in a distant band can pull a mark far out, and the centre too.", "Densities of states are of both spins, and are converged to about 5%, except beside narrow peaks and in dips. Those at the Fermi level are averaged over about 0.1 eV, so beside a steep edge they take in its tail.", "The rest of the states lies in shells that aren't named, such as most elements' outer s, or in no orbital, as between the atoms. Most metals' empty p shells aren't projected on, so their neighbours' counts and shares take in part of that weight.", "These states are calculated without spin–orbit coupling, which would split Au 5d and In 5p."], "caution": "The crystal's structure or ground state is in some doubt; see the notes after the results.", "values": {"filled_shells": {"Pd 4d": {"electrons_per_atom": 9.4, "centre_eV": -2.33, "lower_mark_eV": -4.5, "upper_mark_eV": -0.6}, "Au 5d": {"electrons_per_atom": 9.7, "centre_eV": -4.1, "lower_mark_eV": -5.3, "upper_mark_eV": -1.4}, "In 5s": {"electrons_per_atom": 1.1, "centre_eV": -6.34, "lower_mark_eV": -7.7, "upper_mark_eV": -1.6}, "In 5p": {"electrons_per_atom": 1.9, "centre_eV": -3.63, "lower_mark_eV": -5.5, "upper_mark_eV": -1.2}}, "states_at_the_fermi_level_per_eV_per_atom": 1.08, "mean_states_per_eV_per_atom_in_ranges_from_the_fermi_level": {"−1.5 to 0 eV": 1.7, "−0.3 to 0 eV": 1.3, "0 to 0.3 eV": 0.52, "0 to 1.5 eV": 0.33}, "shares_at_the_fermi_level_percent": {"Pd 4d": 85, "In 5p": 4, "Au 5d": 2, "In 5s": 1, "the rest": 7}, "states_at_the_fermi_level_per_eV_per_atom_of_its_element": {"Pd 4d": 1.23, "Au 5d": 0.21, "In 5s": 0.11, "In 5p": 0.35}}, "structure": {"cell": {"a": 5.609, "c": 4.632}, "sites": [["Pd", "3j", 0.5013, 0.4987, 0], ["Pd", "3k", 0.833, 0.167, 0.5], ["Au", "1a", 0, 0, 0], ["In", "1d", "1/3", "2/3", 0.5]], "relaxed_in": "r²SCAN", "starting_structure": "a calculated one from the Alexandria database"}, "ground_state": {"method": "r²SCAN", "program": "our DFT code", "energy_above_hull_meV_per_atom": 24, "magnetic_order": "none"}, "notes_on_the_results": {"notes": ["Within 1.5 eV of the Fermi level the density of states, per eV and atom and averaged over about 0.1 eV, is highest (2.25) at −1.00 eV. Within 1.5 eV of the Fermi level it is lowest (0.22) at +1.30 eV.", "The remaining notes are on the crystal's structure and ground state.", "Another structure of this formula, one built by analogy with a form of Pd₆AuCd, in space group C2/m, lies 24 meV per atom below the crystal."]}, "run_times": {"this_property": ["Our DFT code, r²SCAN single point with density of states (8 atoms, 392 k-points, 14×14×14 k-mesh for the density of states): 84 s on 4 vCPUs (AMD EPYC)."]}}